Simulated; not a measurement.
{"formula": "ZnSe", "space_group": "F-43m", "property": "a dopant's or impurity's charge states, levels and formation energy", "of": {"defect": "interstitial Ag"}, "series": ["Guests between the atoms in ZnSe (F-43m)", "Ag between the atoms in different crystals"], "results": {"r²SCAN": {"method": {"name": "r²SCAN supercell at one k-point, searched from several starting structures in PBEsol, corrected for its size, and set against HSE06's band edges, with the energies of the states that are stable or nearly so from a larger supercell of 128 atoms", "program": "VASP 6.6.1 for the supercells and the alignment of the band edges, and our DFT code for the host's permittivities, gap in HSE06 and competing phases, with our own scripts for the search, the relaxations and the size correction", "known_error": "As it's run here, against 10 measured levels of interstitials (all in Si or Ge), this method was 0.08 eV off on average, or 7% of the gap (18% at worst), where guessing mid-gap is 27% off. Any that it didn't find in the gap (2) count as at its edge. That passed our mark. As it's run here, against 33 measured levels of 4d and 5d metals on a site (21 in Si or Ge), this method was 0.18 eV off on average, or 14% of the gap (35% at worst), and mostly too high, where guessing mid-gap is 26% off. Any that it didn't find in the gap (5) count as at its edge. That passed our mark. The tests of the method as it's run here weren't blind: the calculation, and our rules for which values count, were refined after results on those cases had been seen, though nothing was fitted to them. Formation energies were checked only for 8 interstitial 3d metals in Si, and were 0.43 eV (16%) from measured ones on average, and mostly too low.", "formation_energies": "They are VASP's, all lowered by 0.04 eV, which is our DFT code's difference from it on single points at a charge of +1, each with its own elements. That is because VASP's PAW files here are lighter."}, "values": {"host_band_gap_in_HSE06_eV": 2.42, "stable_charges": [1, 0], "transition_levels": [{"charges": "+1/0", "rests_on": "a hydrogen-like model with r²SCAN's band mass", "above_valence_band_eV": 2.4, "below_conduction_band_eV": 0.02, "kind": "shallow donor"}], "formation_energy_with_fermi_level_at_valence_band_top_eV": {"+1": 0.38, "0": 2.78}, "formation_energy_with_fermi_level_in_mid_gap_eV": 1.59, "growth_for_these_energies": {"favours_the_defect": "most", "chemical_potentials_from_elements_at_0_K_eV": {"Ag": 0.0}, "in_equilibrium_with": ["elemental Ag"]}}, "bader_charges": {"method": "Bader's partition of r²SCAN's density in our DFT code, on VASP's structures and spins, in units of e. They are usually much smaller than formal charges.", "by_the_cell's_charge": {"+1": {"guest": 0.31, "nearest_neighbours": [{"element": "Zn", "count": 4, "mean_charge": 0.82, "in_the_perfect_crystal": 0.84}, {"element": "Se", "count": 6, "mean_charge": -0.81, "in_the_perfect_crystal": -0.84}]}}}, "second_code": {"method": "Our DFT code repeated the stable states in r²SCAN as single points on VASP's structures and spins, with its own PAW files and its own energies of the elements. It then searched each for a lower electronic state, with the spin free and the atoms held. The structures, the band edges, any change in a larger supercell and any hydrogen-like estimate are taken from the first calculation, so those aren't checked.", "formation_energy_from_the_elements_in_mid_gap": {"VASP_eV": 1.63, "dft_eV": 1.59, "difference_as_percent": -2.2}, "search_by_charge": {"+1": "It found no state more than 0.05 eV lower."}}}, "HSE06": {"method": {"name": "HSE06 supercell at one k-point, with the atoms relaxed from where r²SCAN left them after a search in PBEsol, and corrected for its size, with r²SCAN's changes of energy in a larger supercell of 128 atoms", "program": "Our DFT code, after the semilocal runs in VASP 6.6.1, with our own scripts for the search, the relaxations and the size correction", "known_error": "As it's run here, against 9 measured levels of interstitials (all in Si or Ge), this method was 0.13 eV off on average, or 12% of the gap (28% at worst), where guessing mid-gap is 26% off. Any that it didn't find in the gap (2) count as at its edge. That missed our pass mark, since it lacked over a fifth of the levels. It gave no value for 1 more. As it's run here, against 33 measured levels of 4d and 5d metals on a site (21 in Si or Ge), this method was 0.12 eV off on average, or 10% of the gap (32% at worst), and mostly too high, where guessing mid-gap is 26% off. Any that it didn't find in the gap (6) count as at its edge. That passed our mark. The tests of the method as it's run here weren't blind: the calculation, and our rules for which values count, were refined after results on those cases had been seen, though nothing was fitted to them."}, "values": {"host_band_gap_eV": 2.42, "stable_charges": [1, 0], "transition_levels": [{"charges": "+1/0", "rests_on": "a hydrogen-like model with r²SCAN's band mass", "above_valence_band_eV": 2.4, "below_conduction_band_eV": 0.02, "kind": "shallow donor"}]}}, "DD-RSH-CAM": {"method": {"name": "DD-RSH-CAM supercell at one k-point, with the atoms relaxed from where r²SCAN left them after a search in PBEsol, and corrected for its size, with r²SCAN's changes of energy in a larger supercell of 128 atoms", "program": "Our DFT code, after the semilocal runs in VASP 6.6.1, with our own scripts for the search, the relaxations and the size correction", "known_error": "As it's run here, against 9 measured levels of interstitials (all in Si or Ge), this method was 0.23 eV off on average, or 20% of the gap (54% at worst), and mostly too high, where guessing mid-gap is 26% off. Any that it didn't find in the gap (2) count as at its edge. That missed our pass mark, since it lacked over a fifth of the levels. It gave no value for 1 more. As it's run here, against 31 measured levels of 4d and 5d metals on a site (21 in Si or Ge), this method was 0.17 eV off on average, or 13% of the gap (32% at worst), and mostly too high, where guessing mid-gap is 25% off. Any that it didn't find in the gap (6) count as at its edge. That passed our mark. It gave no value for 2 more. The tests of the method as it's run here weren't blind: the calculation, and our rules for which values count, were refined after results on those cases had been seen, though nothing was fitted to them."}, "values": {"host_band_gap_eV": 3.08, "stable_charges": [1, 0], "transition_levels": [{"charges": "+1/0", "rests_on": "a hydrogen-like model with r²SCAN's band mass", "above_valence_band_eV": 3.06, "below_conduction_band_eV": 0.02, "kind": "shallow donor"}]}}}, "agreement": "The functionals r²SCAN, HSE06 and DD-RSH-CAM agree that this defect can turn positive (a donor level), and that it is stable at a charge of +1 and 0. A level counts here however deep it is, and needn't dope the crystal. The one level that can be compared is (+1/0): r²SCAN, HSE06 and DD-RSH-CAM make it shallow by the same hydrogen-like model, and differ by under 1% of the gap. These results aren't independent: the hybrids start from r²SCAN's structures and spins, or from each other's, and try no other charge, and r²SCAN takes HSE06's band edges.", "formation_energy_from_the_elements_in_mid_gap": {"about": "The guest comes from its element at 0 K, and any atom that it replaces returns to its own, so no compound limits their chemical potentials. The Fermi level is in the middle of HSE06's gap, and each method has its own lowest charge there. The elements have r²SCAN's structures and magnetic orders in each method, but for weak moments and moves worth under 0.05 eV, and any change that r²SCAN found in a larger supercell is added in each. Unless it's noted otherwise, the r²SCAN and rev-vdW-DF2 values are VASP's, shifted by our DFT code's difference from it on single points in r²SCAN. The HSE06 value comes from the same code and supercells as its levels, with no dispersion forces. The rev-vdW-DF2 value comes from single points in VASP on r²SCAN's structures and spins, at each charge within 0.5 eV of the lowest in r²SCAN. HSE06's and rev-vdW-DF2's formation energies haven't been checked against measurements.", "r²SCAN": {"program": "VASP, shifted towards our DFT code", "charge": 1, "energy_eV": 1.59}, "HSE06": {"program": "our DFT code", "charge": 1, "energy_eV": 1.57, "by_charge_with_fermi_level_at_valence_band_top_eV": {"+1": 0.35}}, "rev-vdW-DF2": {"program": "VASP, shifted towards our DFT code", "charge": 1, "energy_eV": 1.58}, "agreement": {"on_the_sign": "they agree", "spread_eV": 0.02, "spread_as_percent_of_the_mean_size": 1}}, "explaining_quantities": {"about": "These are for the first supercell, and the charges that came out stable, except those whose energy is only an estimate. Each functional relaxes from the last one's structure, and stops once it's predicted to gain under 8 meV more (16 in r²SCAN, after its first step), so distances may be a few hundredths of an Å off its own minimum, or still the last one's. One k-point can split bonds that should be equal, by as much as 6% for a soft centre in a narrow gap, and so a splitting of that size doesn't show a real distortion. A guest's move off its site may be false too. Orbitals are Kohn–Sham ones at the supercell's one k-point, which misses the band edges, and count from that functional's own valence-band top with no correction for the cell's charge, so they aren't transition levels. The nearest atoms needn't all be bonded.", "host_band_edges_on_r²SCAN's_structure_with_the_mean_potentials_aligned": {"r²SCAN": {"valence_band_top_eV": 0.0, "conduction_band_bottom_eV": 1.86}, "HSE06": {"valence_band_top_eV": -0.34, "conduction_band_bottom_eV": 2.08}}, "host_static_permittivity_in_r²SCAN_principal_values": [9.5, 9.5, 9.5], "r²SCAN": {"moments_and_shares": "within VASP's atomic spheres", "by_charge": {"+1": {"no_atom_moved_in_this_functional": true, "nearest_atoms_Å": {"Zn": [2.61, 2.62, 2.62, 2.62], "Se": [2.85, 2.86, 2.86, 2.87, 2.88, 2.89]}, "largest_move_of_a_host_atom_Å": 0.18, "the_cell's_moment_μB": 0, "highest_filled_orbital": {"eV": -0.11, "percent_on_the_guest": 2}, "lowest_empty_orbital": {"eV": 2.69, "percent_on_the_guest": 13}}}}, "HSE06": {"moments_and_shares": "Hirshfeld's and Voronoi's, in our DFT code", "by_charge": {"+1": {"nearest_atoms_Å": {"Zn": [2.64, 2.64, 2.64, 2.64], "Se": [2.84, 2.85, 2.85, 2.86, 2.87, 2.88]}, "largest_move_of_a_host_atom_Å": 0.2, "the_cell's_moment_μB": 0, "highest_filled_orbital": {"eV": -0.14, "percent_on_the_guest": 1}, "lowest_empty_orbital": {"eV": 3.33, "percent_on_the_guest": 8}}}}, "DD-RSH-CAM": {"moments_and_shares": "Hirshfeld's and Voronoi's, in our DFT code", "by_charge": {"+1": {"nearest_atoms_Å": {"Zn": [2.65, 2.66, 2.66, 2.66], "Se": [2.83, 2.84, 2.84, 2.84, 2.85, 2.86]}, "largest_move_of_a_host_atom_Å": 0.21, "the_cell's_moment_μB": 0, "highest_filled_orbital": {"eV": -0.15, "percent_on_the_guest": 1}, "lowest_empty_orbital": {"eV": 3.99, "percent_on_the_guest": 9}}}}}, "structure": {"host": {"relaxed_in": "r²SCAN", "relaxed_by": "our DFT code", "cell": {"a": 5.667}, "sites": [["Zn", "4a", 0, 0, 0], ["Se", "4c", 0.25, 0.25, 0.25]], "starting_structure": "a measured one from the Crystallography Open Database"}, "defect_in_r²SCAN": {"supercell_vectors_Å": [[-8.5, 0.0, 8.5], [0.0, 8.5, 8.5], [-8.5, 8.5, 0.0]], "the_16_nearest_atoms_from_the_guest_by_charge_Å": {"+1": [["Zn", -1.5, -1.52, 1.5], ["Zn", -1.51, 1.51, -1.52], ["Zn", 1.53, 1.5, 1.5], ["Zn", 1.52, -1.51, -1.51], ["Se", 0.01, 2.85, -0.01], ["Se", -2.86, -0.02, -0.02], ["Se", 0.03, -0.03, 2.86], ["Se", 0.0, -0.02, -2.87], ["Se", 2.88, -0.02, 0.01], ["Se", 0.01, -2.89, 0.0], ["Zn", -1.42, 1.41, 4.25], ["Zn", -4.25, 1.42, 1.43], ["Zn", -1.42, 4.25, 1.43], ["Zn", 1.45, 4.25, -1.45], ["Zn", 1.45, 1.42, -4.27], ["Zn", -4.25, -1.46, -1.45]]}}}, "notes": {"on all the methods": ["Charges from +3 to −1 were calculated, in a supercell of 54 atoms whose images lie 12.0 Å apart. There, at one mean-value k-point, away from Γ, VASP relaxed 55 defect structures with PBEsol, and then, with r²SCAN, the best at each charge that the defect held. A relaxation stops, often at its first step in the second functional, once it is predicted to gain under 4 meV more in the first or 8 meV in the second (16 after its first step), and that gain is counted. One that runs out of steps may have up to 50 meV left. The size correction (after Kumagai and Oba) uses a static permittivity of 9.5. Of the structures in PBEsol, 40 began from random places, at charges of +1 and 0, and four of these came to no usable end. An earlier best structure at each such charge was also relaxed further in PBEsol, towards a tolerance of 0.2 meV. Where PBEsol left other forms near the best there, the lowest few were relaxed in r²SCAN too. That stage found no clearly lower state that is counted.", "Only its likeliest places and some random ones were calculated, so a lower one may have been missed.", "A guest that takes a host atom's site, and leaves that atom between the others, can count as this defect too, but the search often misses such forms. The values aren't compared with those of the two as separate defects, which may cost less.", "Only the nearest neighbours are listed, so longer bonds may be left out.", "Every value leaves out spin–orbit coupling, which in r²SCAN narrows the host's gap by 0.12 eV (7%).", "The host was relaxed with its symmetry kept. On a coarser k-mesh that both codes took, VASP's gap with the supercell's PAW files differs from our DFT code's in HSE06 by −0.020 eV (−0.8%), and in DD-RSH-CAM by −0.033 eV (−1.1%).", "DD-RSH-CAM's share of exact exchange comes from the electronic permittivity in r²SCAN, and wasn't made self-consistent. Fitted to the screening in the random-phase approximation on r²SCAN's bands, its inverse range is 1.23 Å⁻¹.", "The search can still miss a lower structure. In 91 settled defects of a random sample, twelve further random starting structures at each charge that they held lowered the least energy at some Fermi level by over 0.1 eV in 11, in r²SCAN's first supercell. The median of those falls was 0.4 eV (17% of the gap), and the largest 1.9 eV. Counting unstable charges too, 27 of 424 states fell by over 0.1 eV. This record's search had one more round than was tested there, and how often that still misses a structure wasn't measured.", "To scale any error here, 0.1 eV is 4.1% of this crystal's gap in HSE06. The tests and other runs of ours that the methods' notes cite mostly used earlier builds of the programs."], "on r²SCAN": ["Aligned by the mean electrostatic potential, HSE06's valence-band top lies 0.34 eV below r²SCAN's, and its conduction-band bottom 0.22 eV above r²SCAN's, whose gap is 1.86 eV with the supercell's settings. Unless it is said below, a deep level stays put while those edges move, so its depth changes by that edge's shift.", "With r²SCAN, VASP also relaxed the states that are stable or nearly so in a larger supercell, of 128 atoms whose images lie 16.0 Å apart, and corrected them likewise. That changed their energies by −0.02 eV at +1. The results include those changes, while the structures are the first cell's. Any other charge takes the change of the nearest one that was repeated. Counting from the valence-band top, the first cell alone gave (+1/0) shallow, about 0.021 eV from the conduction-band bottom by a hydrogen-like model.", "The level (+1/0) is shallow: no deeper state of its electron was found by a search that began in PBEsol, and a hydrogen-like model with a calculated band mass of 0.14 free-electron masses binds it by roughly 0.021 eV.", "At a charge of +1, it has 4 Zn at 2.62 Å and 6 Se at 2.85 to 2.89 Å.", "Where Ag has a partly filled d or f shell, its levels are less sure, since r²SCAN misplaces such a shell.", "These numbers aren't settled, and are only for information. With the Fermi level at the valence-band top, the formation energy came out at 6.83 eV at a charge of −1.", "HSE06 often makes so wide a gap too narrow, by a few tenths of an eV or, in the widest, by over 2 eV, so levels may lie further from one edge or both than is given, and one just inside the true gap may be missed. The edges' error also passes into the formation energies of charged states, and of those with a shallow or localised carrier.", "The chemical potentials rest on energies at 0 K in r²SCAN, by our DFT code, of the elements, the host and any competing phases, each relaxed within its symmetry and searched for lower magnetic states in small cells. Those phases were picked from lists of known and predicted crystals by earlier calculations and learned potentials' estimates, so one may have been missed. Unmeasured cells that seem to be only the host with a little of the guest weren't counted."], "on HSE06": ["Our DFT code then relaxed the perfect cell and three of the defect's structures in HSE06, on the same lattice. The perfect cell's atoms hardly moved. The valence-band top is the perfect cell's highest level, moved by HSE06's step from its k-point to the true top, and the gap of 2.4 eV is HSE06's by our DFT code.", "At each structure's end our DFT code searched for a lower electronic state, with the net spin free. The atoms were held in that search, so it can miss a state that is lower only once they have moved. For the states that count it found none more than 0.03 eV lower.", "With r²SCAN, VASP also relaxed the states that are stable or nearly so in a larger supercell, of 128 atoms whose images lie 16.0 Å apart, and corrected them likewise. That changed their energies by −0.02 eV at +1. HSE06 wasn't run in that cell, and its energies at those charges are given the same changes. Any other charge takes the change of the nearest one that was repeated.", "As the Fermi level rises through the gap, the defect's charge goes from +1 to 0. (+1/0) is shallow: no deeper state of its electron was found, and a hydrogen-like model with a calculated band mass of 0.14 free-electron masses binds it by roughly 0.021 eV. No negative state was found to be stable in the gap.", "Counting from the valence-band top, the study from r²SCAN's energies, in the same gap, has (+1/0) shallow, about 0.021 eV from the conduction-band bottom by a hydrogen-like model.", "At a charge of +1, it has 4 Zn at 2.64 Å and 6 Se at 2.84 to 2.88 Å.", "The defect's own relaxation in HSE06 gained 0.01 eV at +1, 0.01 eV at 0 and 0.01 eV at −1.", "Where Ag has a partly filled d or f shell, its levels are less sure, since its starting structures and spins come from semilocal functionals, and a hybrid too can misplace such a shell.", "A shallow level's depth isn't the hybrid's own, since the model takes the mass and permittivity that the study in r²SCAN used. HSE06 often makes so wide a gap too narrow, by a few tenths of an eV or, in the widest, by over 2 eV, so levels may lie further from one edge or both than is given, and one just inside the true gap may be missed."], "on DD-RSH-CAM": ["Our DFT code then relaxed the perfect cell and three of the defect's structures in DD-RSH-CAM, on the same lattice. The perfect cell's atoms hardly moved. The valence-band top is the perfect cell's highest level, moved by DD-RSH-CAM's step from its k-point to the true top, and the gap of 3.1 eV is DD-RSH-CAM's by our DFT code. DD-RSH-CAM's share of exact exchange falls from 100% at short range to 16% at long range, which is the inverse of the crystal's electronic permittivity, and is half way between at 0.4 Å.", "At each structure's end our DFT code searched for a lower electronic state, with the net spin free. The atoms were held in that search, so it can miss a state that is lower only once they have moved. For the states that count it found none more than 0.03 eV lower.", "With r²SCAN, VASP also relaxed the states that are stable or nearly so in a larger supercell, of 128 atoms whose images lie 16.0 Å apart, and corrected them likewise. That changed their energies by −0.02 eV at +1. DD-RSH-CAM wasn't run in that cell, and its energies at those charges are given the same changes. Any other charge takes the change of the nearest one that was repeated.", "As the Fermi level rises through the gap, the defect's charge goes from +1 to 0. (+1/0) is shallow: no deeper state of its electron was found, and a hydrogen-like model with a calculated band mass of 0.14 free-electron masses binds it by roughly 0.021 eV. No negative state was found to be stable in the gap.", "Counting from the valence-band top, the study from r²SCAN's energies, in HSE06's gap of 2.4 eV, has (+1/0) shallow, about 0.021 eV from the conduction-band bottom by a hydrogen-like model.", "At a charge of +1, it has 4 Zn at 2.66 Å and 6 Se at 2.83 to 2.86 Å.", "The defect's own relaxation in DD-RSH-CAM gained 0.01 eV at +1, 0.01 eV at 0 and 0.01 eV at −1.", "Where Ag has a partly filled d or f shell, its levels are less sure, since its starting structures and spins come from semilocal functionals, and a hybrid too can misplace such a shell.", "A shallow level's depth isn't the hybrid's own, since the model takes the mass and permittivity that the study in r²SCAN used."]}, "run_times": ["HSE06 single point, with a search for lower states, in our DFT code (54 atoms): 17 s on one H100.", "HSE06 relaxation, with a search for lower states, in our DFT code (54 atoms): 15 s on one H200.", "HSE06 band edges of the host in our DFT code (2 atoms): 7 s on 16 vCPUs (AMD EPYC).", "HSE06 relaxation, with a search for lower states, in our DFT code, 3 runs (55 atoms): 407 to 882 s each on 8 vCPUs (Intel Xeon).", "DD-RSH-CAM single point, with a search for lower states, in our DFT code (54 atoms): 27 s on one H200.", "DD-RSH-CAM relaxation, with a search for lower states, in our DFT code (54 atoms): 15 s on one H200.", "DD-RSH-CAM band edges of the host in our DFT code (2 atoms): 10 s on 16 vCPUs (AMD EPYC).", "DD-RSH-CAM relaxation, with a search for lower states, in our DFT code, 3 runs (55 atoms): 946 to 1,287 s each on 8 vCPUs (Intel Xeon).", "HSE06 single point of a reference in our DFT code (1 atoms): 9 s on 8 vCPUs (AMD EPYC).", "r²SCAN single point, with a search for lower states, in our DFT code, 2 runs (54 to 55 atoms): 35 to 113 s each on 8 vCPUs (AMD EPYC, Intel Xeon).", "r²SCAN single point of a reference in our DFT code (1 atoms): 4 s on 8 vCPUs (AMD EPYC)."]}